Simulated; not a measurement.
{"formula": "EuPO4", "space_group": "P2_1/c", "property": "the elastic constants, and the bulk, shear and Young's moduli", "method": {"name": "small strains, starting from the crystal as relaxed in vdW-DF-cx", "program": "VASP 6.6.1", "run_in": "vdW-DF-cx", "as_run": ["VASP strained the relaxed crystal, in vdW-DF-cx."], "in_general": "The cell is strained slightly along each independent direction, its atoms are relaxed, and the elastic constants are read from the stresses, in the ground state's own method and magnetic order. The moduli are Hill's means for a dense polycrystal at 0 K. They say how a perfect crystal gives at first, and nothing of when it yields or breaks. Our DFT code, VASP or ABINIT gives the forces and stresses, and our own scripts fit the constants to them. Outside our DFT code they also relax the atoms, and they correct VASP's stress for its cutoff.", "caveats": ["The ground state's runs didn't search the filling of the open d or f shell, so a state of lower energy, perhaps with a gap, may have been missed."]}, "notes": ["VASP strained the relaxed crystal, in vdW-DF-cx."], "structure": {"cell": {"a": 6.369, "b": 6.911, "c": 8.057, "beta": 126.33}, "sites": [["Eu", "4e", 0.1803, 0.1585, 0.2809], ["P", "4e", 0.3098, 0.6638, 0.1958], ["O", "4e", 0.1172, 0.6628, 0.6157], ["O", "4e", 0.1893, 0.505, 0.2509], ["O", "4e", 0.3375, 0.6051, 0.024], ["O", "4e", 0.4072, 0.2133, 0.1227]], "relaxed_in": "vdW-DF-cx", "starting_structure": "a measured one from the Crystallography Open Database"}, "values": {"bulk_modulus_in_GPa": null, "shear_modulus_in_GPa": null, "Young's_modulus_in_GPa": null}, "notes_on_the_results": {"notes": ["Stiffness: no result. A strained cell's calculation didn't finish."]}, "run_times": {"this_calculation": ["The learned potential PET-OMat, finite-difference Hessian to precondition DFT's relaxation, 8 runs (24 atoms): 12 to 17 s each on 4 vCPUs, summing to 2.0 min.", "VASP, vdW-DF-cx relaxation in a fixed cell for the elastic constants, 4 runs (24 atoms, 448 k-points, spin-polarised, 3 steps): 70 min to 2.1 h each on 32 vCPUs (AMD EPYC), summing to 6.3 h.", "VASP, vdW-DF-cx relaxation in a fixed cell for the elastic constants, unfinished (24 atoms, 448 k-points, spin-polarised): 5.0 h on 32 vCPUs (AMD EPYC).", "Together these used 360 vCPU-hours."]}}